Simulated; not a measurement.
{"formula": "C6H4BrHgNO2", "space_group": "C2/c", "property": "orbital make-up of the electronic states", "method": {"name": "r²SCAN+rVV10, with Löwdin's projections of the states", "program": "our DFT code", "known_error": "In our tests on 61 crystals, our DFT code and VASP agreed within 0.05 eV on a centre and 1 point on a share nine times in ten, but another choice of orbitals often changes a share by 10 to 60% of itself, and typically moves a centre by 0.1 eV, or by 0.3 for an early metal's d and 0.7 for a metal's p."}, "notes": ["Our DFT code projects the states on free atoms' orbitals, made orthogonal by Löwdin's method, and our own script averages over energy, so counts and shares are approximate.", "A shell's centre is the mean energy of the middle 80% of its filled states, over all its element's atoms, and its marks are the means around their 10% and 90% points. Its count includes its share of the bonds, so a formally empty shell has one too.", "Energies are from the valence-band top, and states are counted down to −12 eV, or −17 for Hg 5d. A shell may have gaps between its marks, so its centre is a mean and needn't be a level. Weight in a distant band can pull a mark far out, and the centre too.", "The shares of the highest filled and the lowest empty state are means over any states that are degenerate with them. Those within 0.3 eV can differ, since a flatter band nearby can outweigh that state.", "These states are calculated without spin–orbit coupling, which would split Br 4p and Hg 5d.", "The remaining notes are on the crystal's structure and ground state.", "The gap in r²SCAN+rVV10 is typically 20 to 30% too narrow, by our tests."], "caution": "Some of these results are doubtful; see the notes after them.", "structure": {"cell": {"a": 14.211, "b": 7.088, "c": 14.969, "beta": 103.6}, "sites": [["N", "8f", 0.0866, 0.2293, 0.0769], ["H", "8f", 0.029, 0.1802, 0.6442], ["H", "8f", 0.0339, 0.3432, 0.183], ["H", "8f", 0.1307, 0.123, 0.9653], ["H", "8f", 0.1631, 0.3252, 0.5822], ["Hg", "8f", 0.2356, 0.177, 0.1681], ["C", "8f", 0.0185, 0.2166, 0.5722], ["C", "8f", 0.0164, 0.3057, 0.1106], ["C", "8f", 0.0704, 0.1852, 0.9875], ["C", "8f", 0.0747, 0.342, 0.4453], ["C", "8f", 0.0924, 0.2958, 0.5382], ["C", "8f", 0.1487, 0.4449, 0.4076], ["O", "8f", 0.1289, 0.4807, 0.322], ["O", "8f", 0.2244, 0.4992, 0.4628], ["Br", "8f", 0.1635, 0.0066, 0.7969]], "relaxed_in": "r²SCAN+rVV10", "starting_structure": "a measured one from the Crystallography Open Database"}, "values": {"filled_shells": {"N 2p": {"electrons_per_atom": 3.6, "centre_eV": -4.74, "lower_mark_eV": -10.3, "upper_mark_eV": -1.1}, "H 1s": {"electrons_per_atom": 0.7, "centre_eV": -5.85, "lower_mark_eV": -10.1, "upper_mark_eV": -3.1}, "Hg 5d": {"electrons_per_atom": 9.9, "centre_eV": -5.17, "lower_mark_eV": -6.0, "upper_mark_eV": -3.2}, "C 2p": {"electrons_per_atom": 2.6, "centre_eV": -5.03, "lower_mark_eV": -9.9, "upper_mark_eV": -1.2}, "O 2p": {"electrons_per_atom": 4.7, "centre_eV": -2.8, "lower_mark_eV": -6.5, "upper_mark_eV": -0.3}, "Br 4p": {"electrons_per_atom": 5.5, "centre_eV": -1.48, "lower_mark_eV": -4.3, "upper_mark_eV": -0.5}}, "shares_within_0.3_eV_of_the_valence_band_top_percent": {"O 2p": 61, "Br 4p": 14, "Hg 5d": 9, "N 2p": 7, "C 2p": 4, "H 1s": 1, "the rest": 3}, "shares_within_0.3_eV_of_the_conduction_band_bottom_percent": {"C 2p": 19, "Br 4p": 10, "O 2p": 9, "N 2p": 6, "H 1s": 2, "the rest": 53}, "shares_of_the_highest_filled_state_percent": {"O 2p": 55, "Br 4p": 16, "N 2p": 11, "Hg 5d": 10, "C 2p": 4, "H 1s": 1, "the rest": 3}, "shares_of_the_lowest_empty_state_percent": {"Br 4p": 12, "O 2p": 8, "N 2p": 5, "H 1s": 5, "C 2p": 5, "the rest": 66}}, "ground_state": {"method": "r²SCAN+rVV10", "program": "our DFT code", "energy_above_hull_meV_per_atom": 246, "magnetic_order": "none"}, "notes_on_the_results": {"notes": ["What a shell has below the lowest energy that is counted, as in the 2s bands of N, O and F, is left out, so its count can be short. That limit may run through a band here, so the marks and centres of N 2p and H 1s may depend on it.", "The rest of the states lies in shells that aren't named, such as most elements' outer s, or in no orbital, as between the atoms. At the conduction-band bottom it is so large that the named shells are a poor description. Most metals' empty p shells aren't projected on, so their neighbours' counts and shares take in part of that weight."]}, "run_times": {"this_property": ["Our DFT code, r²SCAN+rVV10 single point with density of states (60 atoms, 48 k-points, 324-point k-mesh for the density of states): 2.4 min on 16 vCPUs (AMD EPYC)."]}}